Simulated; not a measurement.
{"formula": "Y2In3Al3", "space_group": "Pmmm", "property": "Bader charges", "method": {"name": "r²SCAN, with Bader's analysis of the density", "program": "our DFT code", "known_error": "In our tests on over 100 crystals, our DFT code's and VASP's mean charges of an element differed by 0.01 e in the median, and by about 0.3 e at most, in perchlorates, where our DFT code's match a calculation with all the electrons."}, "notes": ["Sites are numbered by element in the order of the structure's list, and are given only where an element's atoms differ by 0.05 e or more.", "A Bader charge is not an oxidation state: in a salt it's usually smaller, and in an alloy it also counts how the atoms share the space.", "Our own script averages the atoms' charges, and gives any maximum of the density on a bond between two like atoms of a non-metal or metalloid to those atoms.", "Electrons between the atoms, as in an electride, count as an atom's unless the density has a maximum there."], "structure": {"cell": {"a": 4.438, "b": 4.462, "c": 8.804}, "sites": [["Y", "2q", 0, 0, 0.2561], ["In", "1e", 0, 0.5, 0], ["In", "2t", 0.5, 0.5, 0.262], ["Al", "1b", 0.5, 0, 0], ["Al", "1d", 0.5, 0, 0.5], ["Al", "1g", 0, 0.5, 0.5]], "relaxed_in": "r²SCAN", "starting_structure": "a calculated one from the Alexandria database"}, "values": {"mean_charges_e": {"Y": 1.38, "In": -0.64, "Al": -0.28}, "charges_of_unlike_sites_e": {"In1": -0.58, "In2": -0.67}, "mean_basin_volumes_Å3": {"Y": 16.4, "In": 26.0, "Al": 21.2}}, "ground_state": {"method": "r²SCAN", "program": "our DFT code", "energy_above_hull_meV_per_atom": 61, "magnetic_order": "none"}, "run_times": {"this_property": ["Our DFT code, r²SCAN single point with Bader charges (8 atoms, 540 k-points): 21 s on 4 vCPUs (AMD EPYC)."]}}